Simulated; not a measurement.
{"formula": "TaMoCo4", "space_group": "P-3m1", "property": "plasma frequency and Fermi velocity", "method": {"name": "r²SCAN", "program": "The DFT code and BoltzTraP2 26.3.1", "known_error": "In our tests on 28 metals, its plasma frequencies missed the measured ones by 13% in the median and were mostly too high, most of all in the magnets Fe and FeSn, at 1.7 and 2.6 times the measured."}, "notes": ["BoltzTraP2 interpolated the bands from 419 irreducible k-points. The sums over the Fermi surface are at 300 K, without spin–orbit coupling. The plasma frequency is Drude's, unscreened. All electrons are taken to have one mean free path λ, which isn't calculated. Correlations that make electrons heavier are left out.", "These are the figures of the magnetic order that is given, and can change much with that order.", "The remaining notes are on the crystal's structure and ground state.", "r²SCAN puts the magnetic metals Cr, Fe and Co too low in energy beside many of their compounds, so one that has been made can seem unstable, most of all where that element is among its competing phases.", "r²SCAN can give a metal moments that are too large, or that the real one lacks, and can choose the wrong order."], "values": {"plasma_frequency_eV": 2.5, "rms_fermi_velocity_1e5_m_per_s": 1.82, "resistivity_times_mean_free_path_1e-16_ohm_m2": 16.3, "lowest_plasma_frequency_eV": 2.48, "highest_plasma_frequency_eV": 2.5, "resistivity_times_mean_free_path_along_best_axis_1e-16_ohm_m2": 16.1, "resistivity_times_mean_free_path_along_worst_axis_1e-16_ohm_m2": 16.4, "spin_polarisation_of_current_percent": 28}, "structure": {"cell": {"a": 4.741, "c": 7.757}, "sites": [["Ta", "2d", "1/3", "2/3", 0.0698], ["Mo", "2d", "1/3", "2/3", 0.4505], ["Co", "1a", 0, 0, 0], ["Co", "1b", 0, 0, 0.5], ["Co", "6i", 0.1698, 0.8302, 0.7489]], "relaxed_in": "r²SCAN", "starting_structure": "a calculated one from the Alexandria database"}, "ground_state": {"method": "r²SCAN", "program": "dft", "energy_above_hull_meV_per_atom": 61, "magnetic_order": "ferromagnetic"}, "notes_on_the_results": {"notes": ["The plasma frequency is 2.50 eV in the ab plane and 2.48 along c, with a root mean square of 2.50.", "The resistivity times λ is 16.4 × 10⁻¹⁶ Ω m² in the ab plane and 16.1 along c, with a harmonic mean of 16.3.", "The mean plasma frequency is 1.99 eV for the majority spin and 1.50 eV for the minority spin, which add in squares. In these sums the two spins have 0.41 and 0.49 states per eV and atom, with root-mean-square velocities of 2.16 and 1.48 × 10⁵ m/s. With one relaxation time, the current's spin polarisation is 28%, in favour of the majority spin."]}, "run_times": {"this_property": ["r²SCAN single point with band energies, 6 runs (12 atoms, 756 k-points, spin-polarised): from 16 s (bands at 69 k-points) to 62 s (bands at 320 k-points) on 16 vCPUs, summing to 4.3 min.", "BoltzTraP2, band interpolation and Boltzmann transport, 3 runs (12 atoms, 25 bands): from 5 s (69 irreducible k-points) to 10 s (173 irreducible k-points) on 4 vCPUs (AMD EPYC), summing to 23 s.", "Together these used 71 vCPU-minutes."]}}